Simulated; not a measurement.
{"formula": "Cs2ThPu3O12", "space_group": "C2/m", "property": "relaxed structure and formation energy", "method": {"name": "r²SCAN", "program": "dft", "known_error": "On compounds of Pa to Cm in our tests, with or without rVV10, it missed over 50 measured formation enthalpies by 0.07 to 0.08 eV per atom and 147 volumes by 2.2% on average."}, "notes": ["A learned potential took the relaxation's first steps, and DFT finished it. No distortion of lower symmetry was looked for, except any that an order of spins or orbitals brings, so the crystal may be unstable against one.", "The values with spin–orbit coupling rest on a further run, with no atom moved and the spins started along c. All the others leave it out. With Pa to Cm we haven't tested the coupling's effect on the formation energy against measurement, and it can differ much between functionals and between programs.", "The hull is built from a list of measured and predicted phases of these elements, in the same method. Most of those were relaxed by a learned potential and then loosely by DFT, which in a few left the potential's cell as it was.", "In our tests the cohesive energies of Th to Cm missed by up to 1 eV per atom.", "The density takes Pu's mass number as 244.", "A label such as Pu1 counts that element's sites, in the structure's order.", "The formation energy is relative to bcc Cs, fcc Th, distorted δ-Pu (not its usual form, antiferromagnetic in r²SCAN, unlike the real metal) and O₂ molecules.", "Our list of phases has no other structure of this formula, so none was compared.", "A partly filled 5f shell has several states in r²SCAN, and a calculation can end in one that is up to 0.1 eV per atom above the lowest, with another gap and another ranking of the magnetic orders. An order of the 5f electrons can distort a crystal far more here than it really does: in our tests it strained a cubic one by 3.5%.", "The moments on plutonium are the spins alone, without the orbital moment, which opposes the spin and is usually as large or larger. The real moments on plutonium, and their order, may be quite different, or they may vanish.", "Thorium and plutonium have no stable isotopes, so this crystal is radioactive.", "r²SCAN can choose the wrong magnetic order, or give one to a crystal that really has none."], "caution": "Some of these results are doubtful; see the notes after them.", "structure": {"cell": {"a": 12.497, "b": 7.875, "c": 7.95, "beta": 123.74}, "sites": [["Cs", "4i", 0.3708, 0, 0.6139], ["Th", "2a", 0, 0, 0], ["Pu", "2c", 0, 0, 0.5], ["Pu", "4e", 0.25, 0.25, 0], ["O", "4i", 0.0777, 0, 0.3213], ["O", "4i", 0.2186, 0, 0.0831], ["O", "8j", 0.1018, 0.2914, 0.9895], ["O", "8j", 0.1306, 0.1814, 0.6782]], "relaxed_in": "r²SCAN", "before_relaxation": {"source": "a calculated one from the Alexandria database", "space_group": "R-3m", "cell": {"a": 7.991, "c": 19.4}, "sites": [["Cs", "6c", 0, 0, 0.3773], ["Th", "3a", 0, 0, 0], ["Pu", "9d", 0.5, 0, 0.5], ["O", "18h", 0.1249, 0.8751, 0.1816], ["O", "18h", 0.1397, 0.8603, 0.9349]]}}, "values": {"formation_energy_eV_per_atom": -2.848, "energy_above_hull_meV_per_atom": 60, "cohesive_energy_eV_per_atom": 5.69, "band_gap_eV": 0.6, "gap_is_direct": false, "least_direct_gap_eV": 0.68, "density_g_per_cm3": 7.26, "volume_Å3_per_atom": 18.07, "magnetic_order": "ferromagnetic", "kind_of_order_is_decided_in_this_method": false, "net_moment_μB_per_formula_unit": 6.0, "formation_energy_with_spin_orbit_eV_per_atom": -2.924, "band_gap_with_spin_orbit_eV": 0.52, "dimensions_of_bonding": 3, "is_polar": false, "nearest_neighbours_Å": {"Pu–O": 1.84, "Th–O": 2.17, "Cs–O": 3.06}, "neighbours": {"Cs": "10 O at 3.06 to 3.61 Å [4 more O at 3.91 to 3.98 Å]", "Th": "8 O (2 at 2.17, 2 at 2.43 and 4 at 2.65 Å) [distorted ThO₈ hexagonal bipyramid]", "Pu1": "6 O (4 at 2.04 and 2 at 2.12 Å) [PuO₆ octahedron]", "Pu2": "6 O (2 at 1.84, 2 at 2.18 and 2 at 2.20 Å, the nearest two 180° apart) [PuO₆ octahedron, uneven bonds, angles 80 to 100°]", "O1": "1 Pu at 2.12 Å, 1 Th at 2.17 Å and 1 Cs at 3.06 Å", "O2": "2 Pu at 2.18 Å (129° apart), 1 Th at 2.43 Å and 1 Cs at 3.54 Å", "O3": "1 Pu at 1.84 Å, 1 Th at 2.65 Å and 2 Cs at 3.22 and 3.40 Å", "O4": "2 Pu at 2.04 and 2.20 Å (138° apart) and 2 Cs at 3.41 and 3.61 Å"}, "shortest_distances_of_other_pairs_Å": {"Th–Pu": 3.69, "Pu–Pu": 3.94}, "lowest_mixture_of_other_formulas": [{"formula": "CsPuO4", "space_group": "P2_1/c", "share_of_atoms": 0.667, "formation_energy_eV_per_atom": -2.418, "structure_is_by_analogy": true}, {"formula": "PuO2", "space_group": "Fm-3m", "share_of_atoms": 0.167, "formation_energy_eV_per_atom": -3.581, "structure_is_from": "the Materials Project"}, {"formula": "ThO2", "space_group": "Fm-3m", "share_of_atoms": 0.167, "formation_energy_eV_per_atom": -4.194, "structure_is_from": "the Materials Project"}], "energy_above_that_mixture_meV_per_atom": 60}, "notes_on_the_results": {"notes": ["The crystal's relaxation began in space group R-3m with 18 atoms in the primitive cell, and didn't keep that symmetry.", "Through its 8 O, Th shares edges with 4 Pu, and corners with 2 Pu. Through its 6 O, Pu1 shares corners with 2 Th and 4 Pu (Pu–O–Pu 138°). Through its 6 O, Pu2 shares edges with 2 Th, and corners with 4 Pu (Pu–O–Pu 129 to 138°). That count leaves out Cs.", "The magnetic order is undecided, since an order that lay near or below parallel spins in rougher runs has no final run on this structure.", "The band gap is indirect, from the zone-boundary point k = (0.5, 0.5, 0) to the zone-boundary point k = (1, 0, −0.5). Both edges of the gap belong to the majority spin. The least direct gap within one spin lies at Γ. r²SCAN puts the filled 5f levels of plutonium too high and the empty ones too low, so the real gap may be much wider than r²SCAN's, as it was by 1.5 to 2 eV in our tests of three dioxides. Here k is in the reciprocal axes of the conventional cell.", "Spin–orbit coupling changes the gap by at most a third, and on average narrows the direct gaps by under a third of the least one, so the bands are taken not to be inverted by it."]}, "run_times": {"relaxation_and_ground_state": ["The learned potential PET-OMat, first guess at the structure, which DFT may not use (18 atoms): 15 s on 4 vCPUs (AMD EPYC).", "r²SCAN single point, 5 runs (18 atoms): from 30 s (50 k-points, light settings) to 1.7 min (50 k-points, spin-polarised, light settings) on 4 vCPUs (Intel Xeon), summing to 6.4 min.", "r²SCAN single point, 33 runs (spin-polarised): from 30 s (36 atoms, 25 k-points, light settings) to 7.8 min (36 atoms, 32 k-points, light settings) on 16 vCPUs, summing to 81 min.", "r²SCAN relaxation, 9 runs (spin-polarised): from 74 s (18 atoms, 4×4×4 k-mesh, 2 steps) to 27 min (36 atoms, 60 k-points, 8 steps) on 16 vCPUs (Intel Xeon), summing to 1.7 h.", "r²SCAN single point with band energies, 3 runs (18 atoms, spin-polarised): from 41 s (48 k-points, bands at 15 k-points) to 1.7 min (5×5×5 k-mesh, bands at 146 k-points) on 16 vCPUs (Intel Xeon), summing to 3.9 min.", "r²SCAN+SOC single point with band energies, 2 runs (18 atoms, 48 k-points): 4.2 min (bands at 15 k-points) and 19 min (with a search for the band edges over many further k-points) on 16 vCPUs (Intel Xeon).", "Together these used 56 vCPU-hours."]}}